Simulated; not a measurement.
{"property": "core-level binding energies and their shifts (XPS)", "surface": "bare Co(0001)", "species": "What this step leaves on the surface.", "step": "Dissociative adsorption, on bare Co(0001): SiHMe₃ dissociates at its bond to H", "equation": "SiHMe₃ → SiMe₃* + H*", "notation": "A star marks what is bound to the surface. Me is methyl.", "molecules": ["SiHMe₃, trimethylsilane"], "structure_from": "r²SCAN+rVV10 in our DFT code relaxed it, after a search with a learned potential. In that functional the step's energy is -1.63 eV, where a negative one is downhill. That doesn't show that the step occurs, and the product may have lower forms.", "series": ["Core levels after a step on several surfaces: SiHMe₃ dissociates at its bond to H, changing the surface", "Core levels after a step on bare Co(0001): SiMe₃L dissociates at its bond to L, changing the ligand L", "Core levels after a step on bare Co(0001): a precursor of Si dissociates at its bond to H, changing the rest of the precursor"], "slab": "The slab was cut from the bulk crystal, with 4 atomic layers. The lowest 2 are held at the bulk's places. Here its cell has 64 Co, Si, 10 H and 3 C in all, on 0.84 nm², which makes 1.19 of the added species per nm².", "definition": "A binding energy is the energy that takes one electron out of that atom's core shell, with the other electrons relaxed and the nuclei held, as in the main line of an X-ray photoelectron spectrum (XPS). It counts from the Fermi level. For a shift from a gas, the clean face's work function is added. A shift is this line less the other, so that a positive one is a higher binding energy. Its initial-state part is the change in the depth of the shell's Kohn–Sham level without a hole, and its final-state part is the rest, which is negative where the hole is better screened. Satellites, multiplets and vibrations are left out.", "method": "Plane-wave PAW DFT in VASP 6.6.1, in r²SCAN, RPBE and PBEsol, all on that one structure, with a cutoff of 450 eV, real-space projectors, Gaussian smearing of 0.15 eV, a shifted 3×3 mesh, and the Coulomb kernel cut off across the vacuum. The PAW files are Co, Si_GW, H and C. Each energy is the difference of two self-consistent total energies, with and without the hole (ΔSCF). The hole is spherical and has no spin, and the rest of the core is frozen. The runs are spin-polarised, with a free moment. The electron goes to the Fermi level. Our own classical correction, for a charge and its mirror image with the calculated dipole, takes out the repulsion of the hole's periodic images. Charges are Bader's, from critic2, and count the hole's own. They're only a rough guide to a shift, since a hole makes its atom's basin swell, and the border between two atoms of one element moves easily. So a species' gain of Bader electrons overstates what the hole draws from the slab, most of all where its atom is bonded to the surface. A bond here is a distance within about 0.4 Å of the sum of two covalent radii. For H that is 0.3 Å, so a line's fragment may be named without an H that bridges to the surface.", "scale": "The calculation gives only differences, so each functional is made to match one measured line of each element, which no shift depends on: Si 2p3/2 at 107.1 eV in SiH4 gas (our estimate from the 107.3 eV that Ozaki et al., 2016 give for Si 2p, which we take for the doublet's centre); C 1s at 290.84 eV in CH4 gas (as given by Wang and Chong, 2025); Co 2p3/2 at 778.06 eV from the Fermi level in CoTe₂ (as given by Shelke et al., 2025).", "known_errors": "Our lab check was on faces of metals, clean and with atoms or small molecules. r²SCAN missed 19 measured shifts of the substrate's own top atoms by 0.07 eV on average, or 20% of their mean size (RPBE by 0.06 eV and PBEsol by 0.06 eV), and by 0.1 at most, and had the right sign in 15 of the 15 of 0.2 eV or more. It missed 34 binding energies by 0.20 eV on average, or 0.05% (RPBE by 0.26 eV and PBEsol by 0.27 eV), and by 0.7 at most. In a change of those from one species or surface to another it missed by 0.29 eV, or 23% of the changes' mean size. That met our own marks. It had no case like this one, with such a species on this sort of substrate, so these values' errors may be larger. The scale of Co is set in a metallic crystal, and carries over to other materials less well. On such scales r²SCAN's binding energies of gases were off from measurements by -0.1 to +0.1 eV for Sn, -1.2 to -0.3 eV for Ti, -1.1 to -0.3 eV for Cr, +0.3 to +0.4 eV for Fe and +0.2 to +0.9 eV for Co (at most 0.3%), and no other element was tested. A distance between such a line and another element's has that error too, and shifts between like compounds should be surer. On the molecules by which we chose the PAW files, r²SCAN's shifts differed on average from those of all-electron PySCF, whose whole core relaxes, by 0.18 eV for Si (7%; 6 molecules; 0.11 eV in the final-state part alone), 0.05 eV for C (1%; 10 molecules; 0.03 eV in the final-state part alone) and 0.04 eV for Co (5%; 2 molecules; 0.17 eV in the final-state part alone). In tests on Al, Cu or Ru, a line moved by 0.02 eV on average and 0.07 at most with the holes twice as far apart, at the same coverage (6 holes, in PBEsol); by 0.01 eV on average and 0.02 at most with a finer k-mesh (6 holes, in PBEsol); by 0.04 eV on average and 0.14 at most with a cutoff of 600 eV and exact projectors (6 holes, in r²SCAN). At the top of a tall species the holes' distance moved one by 0.11 eV. No thicker slab of a metal was tested. No shift of a surface species from a free molecule was checked against measurements, and such a one also has the error of the face's vacuum level. The lines are for this coverage, and include the field of the species in the other cells. In three PBEsol tests outside metals, a quarter of the coverage moved a line by 0.14 to 0.37 eV, or 14 to 27% of the species' change to the vacuum level. A line also depends on its structure: bonds 0.02 Å shorter moved one molecule's Hf 4f by 0.22 eV.", "substrate": {"about": "Its own lines are of a hole in a supercell of 36 atoms of the bulk crystal, at the slab's calculated lattice. The scales' crystals have lattices of their own, so even a pure metal's line can differ a little from the one that sets its scale.", "binding_energy_eV": {"Co 2p3/2": {"r²SCAN": 778.42, "RPBE": 778.29, "PBEsol": 778.35}}, "clean_face's_work_function_eV": {"r²SCAN": 5.01, "RPBE": 4.78, "PBEsol": 5.1}, "work_function_with_the_species_in_r²SCAN_eV": 4.35}, "lines": [{"line": "Si 2p3/2", "atom": "Si1", "which_is": "Si in C3H9Si, bonded to 3 C, and to 3 Co of the surface", "atoms_like_it_with_itself": 1, "bond_lengths_ang": {"C": [1.9, 1.9, 1.9], "surface Co": [2.56, 2.57, 2.59]}, "height_over_the_clean_face's_outermost_heavy_atom_ang": 2.2, "binding_energy_eV": {"r²SCAN": 99.44, "RPBE": 99.5, "PBEsol": 99.52}, "shifts": [{"from": "free SiHMe3's Si bonded to H and 3 C", "eV": {"r²SCAN": -1.52, "RPBE": -1.64, "PBEsol": -1.37}, "initial-state_part_in_r²SCAN_eV": 1.35, "final-state_part_in_r²SCAN_eV": -2.87}], "in_r²SCAN": {"bader_charge_without_and_with_the_hole_e": [1.99, 1.06], "species'_gain_of_bader_electrons_with_the_hole": 0.87, "correction_for_the_hole's_images_already_included_eV": -0.03}}, {"line": "C 1s", "atom": "C2", "which_is": "C in C3H9Si, bonded to 3 H and Si", "atoms_like_it_with_itself": 3, "bond_lengths_ang": {"H": [1.09, 1.09, 1.1], "Si": [1.9]}, "height_over_the_clean_face's_outermost_heavy_atom_ang": 3.0, "binding_energy_eV": {"r²SCAN": 283.41, "RPBE": 283.46, "PBEsol": 283.42}, "shifts": [{"from": "free SiHMe3's C bonded to 3 H and Si", "eV": {"r²SCAN": -1.49, "RPBE": -1.66, "PBEsol": -1.47}, "initial-state_part_in_r²SCAN_eV": 0.92, "final-state_part_in_r²SCAN_eV": -2.41}], "in_r²SCAN": {"bader_charge_without_and_with_the_hole_e": [-0.71, -1.38], "species'_gain_of_bader_electrons_with_the_hole": 0.5, "correction_for_the_hole's_images_already_included_eV": -0.08}}, {"line": "Co 2p3/2", "atom": "Co3", "which_is": "surface Co bonded to 9 Co, and to Si of the species", "atoms_like_it_with_itself": 3, "bond_lengths_ang": {"Co": "2.42 to 2.48", "species Si": [2.56]}, "height_over_the_clean_face's_outermost_heavy_atom_ang": 0.0, "doubt": "The atom has a moment, so its measured line is split by the hole's spin, and this is only about the mean of those parts.", "binding_energy_eV": {"r²SCAN": 778.35, "RPBE": 778.17, "PBEsol": 778.22}, "shifts": [{"from": "the substrate's own line", "eV": {"r²SCAN": -0.07, "RPBE": -0.12, "PBEsol": -0.13}, "initial-state_part_in_r²SCAN_eV": -0.12, "final-state_part_in_r²SCAN_eV": 0.05}], "in_r²SCAN": {"bader_charge_without_and_with_the_hole_e": [-0.02, -0.11], "moment_without_and_with_the_hole_muB": [1.78, 0.46], "correction_for_the_hole's_images_already_included_eV": 0.0}}, {"line": "Co 2p3/2", "atom": "Co4", "which_is": "surface Co bonded to H and 9 Co", "atoms_like_it_with_itself": 3, "bond_lengths_ang": {"H": [1.73], "Co": "2.41 to 2.47"}, "height_over_the_clean_face's_outermost_heavy_atom_ang": 0.0, "doubt": "The atom has a moment, so its measured line is split by the hole's spin, and this is only about the mean of those parts.", "binding_energy_eV": {"r²SCAN": 778.33, "RPBE": 778.18, "PBEsol": 778.22}, "shifts": [{"from": "the substrate's own line", "eV": {"r²SCAN": -0.08, "RPBE": -0.11, "PBEsol": -0.13}, "initial-state_part_in_r²SCAN_eV": -0.11, "final-state_part_in_r²SCAN_eV": 0.03}], "in_r²SCAN": {"bader_charge_without_and_with_the_hole_e": [0.06, -0.05], "moment_without_and_with_the_hole_muB": [1.78, 0.47], "correction_for_the_hole's_images_already_included_eV": 0.0}}], "agreement_of_the_functionals": {"shifts_whose_sign_they_agree_on": 2, "shifts_whose_sign_they_disagree_on": 0, "other_shifts_within_0.1_eV_of_zero_in_one_or_more": 2, "their_mean_span": "0.15 eV, or 19% of the shifts' mean size"}, "clean_face's_top_atoms'_binding_energies_in_r²SCAN_eV": ["Co bonded to 9 Co, 0.0 Å deep: 778.28", "Co bonded to 12 Co, 1.9 Å deep: 778.47"], "structure": {"about": "In Å, with z along the outward normal. The atoms with lines are numbered, and the rest of the species and the slab's nearest atoms follow.", "cell_ang": [[9.853, 0.0, 0.0], [-4.927, 8.533, 0.0], [0.0, 0.0, 21.0]], "atoms": ["Si1 0.00 0.00 0.00", "C2 1.49 0.87 0.79", "Co3 -1.22 0.65 -2.16", "Co4 -4.92 2.79 -2.17", "C 0.00 -1.71 0.83", "H -0.89 -2.31 0.60", "H 0.00 -1.50 1.91", "H 0.88 -2.31 0.60", "C -1.49 0.87 0.78", "H -2.45 0.40 0.55", "H -1.56 1.94 0.54", "H -1.33 0.79 1.87", "H 1.56 1.94 0.55", "H 1.34 0.78 1.87", "H 2.45 0.41 0.55", "H -4.92 4.21 -1.20", "Co -4.92 1.37 -4.13", "Co -1.22 -0.76 -4.12", "Co -3.69 3.50 -4.13", "Co 0.00 1.36 -4.12", "Co -6.16 3.50 -4.13", "Co -2.45 1.36 -4.13", "Co 0.00 -1.45 -2.14", "Co 1.23 0.65 -2.15", "Co -6.15 0.66 -2.23", "Co -2.45 2.78 -2.23", "Co -3.69 0.66 -2.23", "Co -3.69 4.92 -2.19", "Co -7.40 2.78 -2.23", "Co -6.16 4.92 -2.19", "Co 0.00 2.81 -2.22", "Co -2.47 -1.49 -2.22", "Co 2.48 -1.49 -2.22", "Co 1.23 -0.76 -4.12", "Co -4.92 5.65 -4.12", "Co -7.40 1.36 -4.13", "Co -1.23 3.50 -4.14", "Co -3.69 -0.77 -4.14"]}, "run_times": ["the ground state of a slab in VASP, in PBEsol and then RPBE and then r²SCAN (78 atoms): 7,468 s on 16 vCPUs (AMD EPYC).", "a core hole of a slab in VASP, in PBEsol and then RPBE and then r²SCAN, 4 runs (78 atoms): 5,535 to 6,113 s each on 16 vCPUs (AMD EPYC, Intel Xeon)."]}